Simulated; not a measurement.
{"formula": "La2Sn2O7", "space_group": "Fd-3m", "property": "surface energy and band edges", "of": {"face": "(3 1 1)", "terminations": ["half a plane of O, with 2 La (out of La3Sn) at 0.26 Å, 2 O at 0.52 Å, O at 1.10 Å and O at 1.47 Å beneath it as cut", "2 O, with LaSn (out of La3Sn) at 1.07 Å, half a plane of O at 1.32 Å and O at 1.91 Å beneath it as cut"]}, "method": {"name": "r²SCAN on a slab", "program": "dft"}, "notes": ["The cut isn't flat, but goes round some atoms.", "The cut breaks 14.7 La–O (2.32 to 2.63 Å) and 7.3 Sn–O (2.08 Å) bonds per nm², for the two new faces together.", "The slab's two sides differ, so its energy and stress are their means, and any pair of numbers is in the order of the terminations.", "The slab is bare and stoichiometric. A learned potential (PET-OMat) chose its cut.", "The values leave out spin–orbit coupling.", "The remaining notes are on the crystal's structure and ground state.", "The gap in r²SCAN is typically 20 to 30% too narrow, by our tests."], "caution": "Some of these results are doubtful; see the notes after them.", "structure": {"origin_choice": 2, "cell": {"a": 10.728}, "sites": [["La", "16c", 0, 0, 0], ["Sn", "16d", 0.5, 0.5, 0.5], ["O", "8a", 0.125, 0.125, 0.125], ["O", "48f", 0.4201, 0.125, 0.125]], "relaxed_in": "r²SCAN", "starting_structure": "a calculated one from the Materials Project", "slab": {"atoms": 132, "thickness_A": 19.4, "surface_cell": {"a": 7.59, "b": 13.14, "gamma": 106.8}}}, "values": {"mean_surface_energy_J_per_m2": null, "ionisation_energy_eV": null, "electron_affinity_eV": null}, "ground_state": {"method": "r²SCAN", "program": "dft", "energy_above_hull_meV_per_atom": 0, "magnetic_order": "none"}, "notes_on_the_results": {"notes": ["As cut, the slab has an electric field inside, from a polar cut or from charge that passes between its sides, and it wasn't relaxed. Another termination of this face needn't have one. Such a field tilts a slab's levels, and makes its energy depend on its thickness. So its figures are unreliable, and none is given as a value."], "on_the_method": {"known_error": "None applies, since it gives no value."}}, "run_times": {"this_property": ["The learned potential PET-OMat, first guess at the structure, which DFT may not use (22 atoms): 9 s on 4 vCPUs (AMD EPYC).", "The learned potential PET-OMat, screening and relaxations of candidate slabs, 5 runs: from 49 s (at most 128 atoms, 1 face) to 5.7 min (at most 128 atoms, 7 faces) on 16 vCPUs, summing to 13 min.", "r²SCAN single point, 16 runs: from 46 s (22 atoms, 704 k-points) to 39 min (176 atoms, 9 k-points, cell with vacuum) on 16 vCPUs, summing to 2.7 h.", "r²SCAN single point, 4 runs (22 atoms): from 14 s (36 k-points) to 26 s (90 k-points) on 4 vCPUs, summing to 78 s.", "r²SCAN single point, 6 runs (cell with vacuum): from 17 min (110 atoms, 32 k-points) to 2.8 h (176 atoms, 32 k-points) on 32 vCPUs (AMD EPYC), summing to 8.3 h.", "r²SCAN relaxation in a fixed cell, 5 runs (cell with vacuum): from 5.0 min (66 atoms, 6 k-points, 6 steps) to 82 min (110 atoms, 20 k-points, 9 steps) on 16 vCPUs (AMD EPYC), summing to 3.0 h.", "r²SCAN relaxation in a fixed cell (176 atoms, 15 k-points, cell with vacuum, 7 steps): 2.3 h on 32 vCPUs (AMD EPYC).", "r²SCAN single point with band energies (176 atoms, 32 k-points, bands at 15 k-points, cell with vacuum): 2.3 h on 32 vCPUs (AMD EPYC).", "r²SCAN single point with band energies, 2 runs (22 atoms, bands at 1 k-point): 5 s (3×3×3 k-mesh) and 6 s (16 k-points) on 4 vCPUs.", "HSE06 single point, 2 runs: 34 s (22 atoms, 16 k-points) and 2.3 h (66 atoms, 6 k-points, cell with vacuum) on 16 vCPUs (AMD EPYC).", "HSE06 single point, out of memory (110 atoms, 9 k-points, cell with vacuum): 70 s on 16 vCPUs (AMD EPYC).", "Together these used 547 vCPU-hours.", "These runs were for 6 cuts of its faces together."]}}